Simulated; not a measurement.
{"formula": "HfAl3", "space_group": "I4/mmm", "property": "Seebeck coefficient against doping and temperature", "of": {"carriers": "electrons"}, "method": {"name": "Boltzmann equation at a constant relaxation time, on r²SCAN's bands with spin–orbit coupling", "program": "Our DFT code and BoltzTraP2 26.3.1", "known_error": "In our tests on six undoped semimetals at 300 K, it had the wrong sign in four, and missed the measured coefficients by 9 to 177 μV/K. In later tests with our DFT code on ScAs and WSi₂, whose bands overlap by over 1 eV, it had the right signs, and missed their small coefficients by up to 7 μV/K. Our only test on a doped crystal whose bands overlap by over 0.1 eV in r²SCAN was Cu₃SbSe₄, which is really a semiconductor, and there it missed measured coefficients by up to 340 μV/K. Our checks add no k-points between the lines that a note describes, so a value can occasionally be off by several times what they show, above all where many bands cross near an edge, as in a supercell."}, "notes": ["Each mass is that of one parabolic band with as many electrons and the same conductivity or Seebeck coefficient. Those are of the electrons alone, and count the undoped crystal's own among them.", "The values without an axis are for grains of all orientations side by side.", "While one sign of carrier conducts, the coefficient depends on how the relaxation time changes with energy, and not on its length. The second set of values has scattering in proportion to the density of states, which in doped crystals missed measurements by more, nearly always falling short, and sometimes had the wrong sign. Among undoped semimetals it had the measured sign in CoSi, NbP, NbAs, TaAs and ScAs, but on r²SCAN's bands not in Fe₂VAl.", "Doping only moves the Fermi level in the static crystal's bands, which is crude at 10²¹ per cm³. Phonon drag and polarons are left out, and whether the crystal can be so doped or so heated isn't calculated."], "caution": "Some of these results are doubtful; see the notes after them.", "values": {"net_doping_per_cm3": [1e+18, 1e+19, 1e+20, 1e+21], "seebeck_coefficient_microvolt_per_K": {"300 K": [1, 1, 1, 1], "600 K": [-1, -1, 0, 0], "900 K": [-3, -3, -3, -3]}, "seebeck_coefficient_with_scattering_by_density_of_states_microvolt_per_K": {"300 K": [9, 9, 9, 3], "600 K": [12, 12, 11, 7], "900 K": [13, 13, 12, 10]}, "seebeck_coefficient_by_axis_microvolt_per_K": {"a": {"300 K": [2, 2, 2, 3], "600 K": [2, 2, 2, 2], "900 K": [0, 0, 0, -1]}, "c": {"300 K": [-5, -5, -5, -4], "600 K": [-9, -9, -9, -8], "900 K": [-12, -12, -12, -11]}}, "conductivity_over_relaxation_time_1e18_per_ohm_m_s": {"300 K": [430, 430, 430, 430], "600 K": [430, 430, 430, 430], "900 K": [430, 430, 430, 430]}, "conductivity_over_relaxation_time_by_axis_1e18_per_ohm_m_s": {"a": {"300 K": [510, 510, 510, 500], "600 K": [510, 510, 510, 500], "900 K": [510, 510, 510, 510]}, "c": {"300 K": [270, 270, 270, 280], "600 K": [270, 270, 270, 280], "900 K": [270, 270, 270, 280]}}, "undoped_seebeck_coefficient_microvolt_per_K": {"300 K": 1, "600 K": -1, "900 K": -3}, "undoped_seebeck_coefficient_with_scattering_by_density_of_states_microvolt_per_K": {"300 K": 9, "600 K": 12, "900 K": 13}, "undoped_seebeck_coefficient_by_axis_microvolt_per_K": {"a": {"300 K": 2, "600 K": 2, "900 K": 0}, "c": {"300 K": -5, "600 K": -9, "900 K": -12}}, "undoped_conductivity_over_relaxation_time_1e18_per_ohm_m_s": {"300 K": 430, "600 K": 430, "900 K": 430}, "undoped_conductivity_over_relaxation_time_by_axis_1e18_per_ohm_m_s": {"a": {"300 K": 510, "600 K": 510, "900 K": 510}, "c": {"300 K": 270, "600 K": 270, "900 K": 270}}, "undoped_carriers_of_each_sign_per_cm3": {"300 K": 4.5e+21, "600 K": 4.5e+21, "900 K": 4.5e+21}, "fermi_level_above_the_conduction_band_bottom_eV": {"300 K": [1.59, 1.59, 1.59, 1.65], "600 K": [1.58, 1.58, 1.59, 1.64], "900 K": [1.58, 1.58, 1.58, 1.64]}, "conductivity_mass_in_electron_masses": {"300 K": [0.67, 0.67, 0.67, 0.66], "600 K": [0.66, 0.66, 0.66, 0.65], "900 K": [0.65, 0.65, 0.65, 0.64]}, "seebeck_mass_in_electron_masses": {"300 K": [0.64, 0.64, 0.67, 1.0], "600 K": [0.74, 0.74, 0.77, 1.0], "900 K": [0.81, 0.82, 0.83, 1.0]}, "highest_power_factor_over_relaxation_time_1e10_W_per_m_K2_s": {"600 K": 0.014, "900 K": null}, "doping_at_that_power_factor_per_cm3": {"600 K": 1e+17, "900 K": null}, "seebeck_coefficient_at_that_power_factor_microvolt_per_K": {"600 K": -1, "900 K": null}, "overlap_of_these_bands_eV": 2.51}, "structure": {"cell": {"a": 3.974, "c": 17.07}, "sites": [["Hf", "4e", 0, 0, 0.1194], ["Al", "4c", 0, 0.5, 0], ["Al", "4d", 0, 0.5, 0.25], ["Al", "4e", 0, 0, 0.3749]], "relaxed_in": "r²SCAN", "starting_structure": "a calculated one from the Materials Project"}, "ground_state": {"method": "r²SCAN", "program": "our DFT code", "energy_above_hull_meV_per_atom": 0, "magnetic_order": "none"}, "notes_on_the_results": {"notes": ["The undoped crystal's own electrons and holes change the coefficient by 10 μV/K or more up to 10²¹ per cm³ at 300 K, up to 10²¹ at 600 K and up to 10²¹ at 900 K, and the second set's often at heavier doping and lower temperature too. Those values, of which some even have their sign reversed, hang on the overlap, and on giving electrons and holes the same relaxation time.", "The bands have an overlap of 2.51 eV, against an overlap of 2.49 eV without spin–orbit coupling. A narrow gap or an overlap can change much with the method, and these results with it.", "Within 0.3 eV of their bottom, the conduction bands have minima at the zone-boundary point k = (0.5, 0.5, 0.5) (2 valleys). Here k is in the reciprocal axes of the conventional cell. Valleys with a barrier of under 15 meV between them count as one. Where two bands cross, the interpolation can make the crossing look like a valley.", "The sums count the calculated bands' states within 1.2 eV of the band edges, with BoltzTraP2's limit on the Fermi function's argument (fd._FD_XMAX) set to 60. For the second set, our script finds the mean squared velocity at each energy in bins of 0.005 meV, on up to eight randomly shifted k-meshes.", "BoltzTraP2 interpolated the bands from 2,786 k-points that symmetry leaves distinct, and misses further points in and around the overlap by about 5 meV. The crystal's lattice planes lie up to 8.5 Å apart, so each k-point near a band edge was put on a line of 16 across the zone, at right angles to those planes. As a check, the sums were repeated with lines of half as many, and with a Fourier series that is smoother from one line to the next, and on a coarser mesh of the interpolated bands, each time with other random shifts. That changes the given tables of Seebeck coefficients and conductivities by 1% or less, with a coefficient's size taken as at least 86 μV/K and at most 500. Any that it changes by over 5%, or doesn't give, is null, as is an axis's coefficient wherever its conductivity is. So is any mass or power factor that rests on one, or itself changes by over 10%, or whose best doping isn't settled.", "If the real crystal has a gap, even HSE06 may leave it too narrow or closed, since the structure was relaxed without one, which can move the bonds that set it.", "The undoped values hang on the overlap, and the coefficient above all on the assumption that electrons and holes have the same relaxation time. At 600 and 900 K the two sets disagree even in its sign, so the bands alone don't settle it.", "The highest power factor is sought among the dopings of 10¹⁷ to 10²¹ per cm³ that give the coefficient the carriers' own sign, and leave the Fermi level within 0.5 eV of the overlap. At 600 K it is still rising at one of those limits. At 300 K there is no such doping. At 600 K its coefficient is under 100 μV/K in size, so the carriers' own conduction of heat would leave a poor thermoelectric.", "The remaining notes are on the crystal's structure and ground state.", "Only estimates put some other structures of this formula higher, so one may still be lower. They rest partly on a stored DFT result in ABINIT's r²SCAN, shifted by a fit to the scale of our DFT code's r²SCAN, and partly on a structure that a learned potential relaxed, and DFT didn't."]}, "run_times": {"this_property": ["Our DFT code, r²SCAN+SOC single point with band energies, 4 runs (8 atoms, 512 k-points): from 26 s (bands at 48 k-points) to 30 s (bands at 253 k-points) on 16 vCPUs, summing to 1.8 min.", "Our DFT code, r²SCAN+SOC single point with band energies, 9 runs (8 atoms, 512 k-points): from 2.0 min (bands at 222 k-points) to 2.6 min (bands at 223 k-points) on 4 vCPUs (Intel Xeon), summing to 21 min.", "BoltzTraP2, band interpolation and Boltzmann transport, 4 runs (8 atoms, 15 bands): from 1.7 min to 4.5 min (both of those: 2,786 irreducible k-points) on 4 vCPUs (AMD EPYC), summing to 11 min.", "BoltzTraP2, band interpolation and search for valleys (8 atoms, 15 bands, 791 irreducible k-points): 27 s on 4 vCPUs (Intel Xeon).", "Together these used 2.7 vCPU-hours."]}}